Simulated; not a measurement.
{"formula": "Ag4AuSe2", "space_group": "Cc", "property": "plasma frequency and Fermi velocity", "method": {"name": "r²SCAN", "program": "The DFT code and BoltzTraP2 26.3.1", "known_error": "In our tests on 28 metals, its plasma frequencies missed the measured ones by 13% in the median and were mostly too high, most of all in the magnets Fe and FeSn, at 1.7 and 2.6 times the measured."}, "notes": ["BoltzTraP2 interpolated the bands from 205 irreducible k-points. The sums over the Fermi surface are at 300 K, without spin–orbit coupling. The plasma frequency is Drude's, unscreened. All electrons are taken to have one mean free path λ, which isn't calculated. Correlations that make electrons heavier are left out."], "structure": {"cell": {"a": 8.602, "b": 11.944, "c": 6.847, "beta": 126.24}, "sites": [["Ag", "4a", 0, 0.0201, 0], ["Ag", "4a", 0.1084, 0.1827, 0.7763], ["Ag", "4a", 0.1292, 0.3812, 0.3686], ["Ag", "4a", 0.3299, 0.1866, 0.3179], ["Au", "4a", 0.2274, 0.3861, 0.0382], ["Se", "4a", 0.0119, 0.1622, 0.2992], ["Se", "4a", 0.4547, 0.0744, 0.0863]], "relaxed_in": "r²SCAN", "starting_structure": "a calculated one from the Alexandria database"}, "values": {"plasma_frequency_eV": 2.1, "rms_fermi_velocity_1e5_m_per_s": 3.17, "resistivity_times_mean_free_path_1e-16_ohm_m2": 38.0, "lowest_plasma_frequency_eV": 1.53, "highest_plasma_frequency_eV": 2.59, "resistivity_times_mean_free_path_along_best_axis_1e-16_ohm_m2": 26.4, "resistivity_times_mean_free_path_along_worst_axis_1e-16_ohm_m2": 61.9}, "ground_state": {"method": "r²SCAN", "program": "dft", "energy_above_hull_meV_per_atom": 101, "magnetic_order": "none"}, "notes_on_the_results": {"notes": ["The plasma frequency is 2.59 eV along c, 2.06 along b and 1.53 normal to the bc plane, with a root mean square of 2.10. On their own k-mesh, these sums have 0.34 states per eV and atom at the Fermi level.", "The resistivity times λ is 26.4 × 10⁻¹⁶ Ω m² along c, 39.9 along b and 61.9 normal to the bc plane, with a harmonic mean of 38.0."]}, "run_times": {"this_property": ["r²SCAN single point with band energies, 3 runs (14 atoms, 168 k-points): from 44 s (bands at 88 k-points) to 2.2 min (bands at 320 k-points) on 16 vCPUs (Intel Xeon), summing to 4.4 min.", "BoltzTraP2, band interpolation and Boltzmann transport, 2 runs (14 atoms, 2 bands): 2 s (88 irreducible k-points) and 2 s (205 irreducible k-points) on 4 vCPUs (Intel Xeon).", "Together these used 70 vCPU-minutes."]}}